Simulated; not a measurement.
{"formula": "TlSrMnBr5", "space_group": "C2/c", "property": "electric field gradients and quadrupole couplings", "method": {"name": "r²SCAN+U+rVV10 (U = 1.7 eV on Mn)", "program": "dft", "known_error": "In our tests on 74 crystals, none a known magnet or with a U, 83 quadrupole couplings lay typically 10% from the measured ones, but small ones can be far off, and in four salts with nearly degenerate d orbitals Fe's Mössbauer splittings were mostly 1.6 to 3 times too large."}, "notes": ["The gradients are for atoms at rest. Vzz is the tensor's principal value of largest size. A coupling is the size of eQVzz/h, for the isotope's tabulated quadrupole moment Q (Stone, IAEA, INDC(NDS)-0833, 2021). A site's number counts its element's sites in the structure's order.", "Spin–orbit coupling is left out, which can move the gradients at and beside Tl. In our tests it moved some heavy elements' by next to nothing, and Bi's in Bi₂Se₃ by over half.", "We haven't compared a gradient at Tl with measurement, so the known error doesn't cover it.", "The gradients are those of the magnetic state, whose order, uneven filling of the orbitals or slight distortion can give a site a gradient or an asymmetry that the structure's symmetry forbids. Where it makes a site's atoms differ, the largest is given. An NQR line leaves out the hyperfine field of that order, which would split it.", "The remaining notes are on the crystal's structure and ground state.", "In our tests on five chlorides and bromides, the gap in r²SCAN with a U was up to 1.5 eV too narrow.", "With spin–orbit coupling a gap in r²SCAN+U+rVV10 is usually too narrow, so it needn't be nearer the real one than the gap without.", "r²SCAN+U+rVV10 can choose the wrong magnetic order, or give one to a crystal that really has none."], "caution": "Some of these results are doubtful; see the notes after them.", "values": {"sites": {"Tl": {"Vzz_1e21_V_per_m2": 14.5, "asymmetry": 0.3}, "Sr": {"Vzz_1e21_V_per_m2": -5.15, "asymmetry": 0.08, "isotope": "87Sr", "quadrupole_coupling_size_MHz": 37.9, "highest_NQR_line_MHz": 6.32}, "Mn": {"Vzz_1e21_V_per_m2": -1.45, "asymmetry": 0.84, "isotope": "55Mn", "quadrupole_coupling_size_MHz": 11.5, "highest_NQR_line_MHz": 3.13}, "Br1": {"Vzz_1e21_V_per_m2": -7.19, "asymmetry": 0.52, "Vzz_axis": "at 82° to its shortest bond (to Sr)", "isotope": "79Br", "quadrupole_coupling_size_MHz": 53.6, "highest_NQR_line_MHz": 28.0}, "Br2": {"Vzz_1e21_V_per_m2": 14.3, "asymmetry": 0.31, "Vzz_axis": "towards a neighbouring Mn", "isotope": "79Br", "quadrupole_coupling_size_MHz": 107, "highest_NQR_line_MHz": 54.4}, "Br3": {"Vzz_1e21_V_per_m2": 13.4, "asymmetry": 0.09, "Vzz_axis": "towards a neighbouring Mn", "isotope": "79Br", "quadrupole_coupling_size_MHz": 100, "highest_NQR_line_MHz": 50.1}}}, "structure": {"cell": {"a": 9.415, "b": 12.825, "c": 10.271, "beta": 112.03}, "sites": [["Tl", "4e", 0, 0.3559, 0.25], ["Sr", "4a", 0, 0, 0], ["Mn", "4e", 0, 0.6798, 0.25], ["Br", "4e", 0, 0.109, 0.25], ["Br", "8f", 0.1364, 0.2089, 0.6326], ["Br", "8f", 0.1702, 0.4311, 0.952]], "relaxed_in": "r²SCAN+U+rVV10 (U = 1.7 eV on Mn)", "starting_structure": "a calculated one from the Alexandria database"}, "ground_state": {"method": "r²SCAN+U+rVV10", "program": "dft", "energy_above_hull_meV_per_atom": 90, "magnetic_order": "antiferromagnetic", "kind_of_order_is_decided_in_this_method": false}, "notes_on_the_results": {"notes": ["By Löwdin's projections, Br1's p orbital along the axis of Vzz holds 1.87 electrons, and the two across it 1.79 each on average; Br2's p orbital along the axis of Vzz holds 1.77 electrons, and the two across it 1.87 each on average; Br3's p orbital along the axis of Vzz holds 1.79 electrons, and the two across it 1.87 each on average. These counts move charge from anions to cations, so they compare only between sites with like neighbours, and to about 0.03 electron. In our tests an imbalance of under 0.2 electron followed the gradient poorly.", "Where the asymmetry is near 1, Vzz's sign and axis say little.", "The remaining notes are on the crystal's structure and ground state.", "The magnetic order is undecided, since the lowest states are too close to rank with confidence.", "The gap depends on the order: in r²SCAN+U+rVV10 and on the same k-points, another state, with a net moment of 5.0 μB per formula unit, has a gap that is 0.07 eV narrower."]}, "run_times": {"this_property": ["r²SCAN+U+rVV10 single point with electric field gradients (16 atoms, 84 k-points, spin-polarised): 83 s on 16 vCPUs (Intel Xeon).", "r²SCAN+U+rVV10 single point (16 atoms, 84 k-points, spin-polarised): 82 s on 16 vCPUs (Intel Xeon).", "Together these used 44 vCPU-minutes."]}}